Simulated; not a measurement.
{"material": "amorphous SiO₂/largely crystalline HfO₂ with an oxide layer of 50% Be and 50% Sn", "family": "dipole layers between amorphous silica and largely crystalline hafnia", "design": {"dopant": "Sn", "codopant": "Be", "share": 50}, "added_cations_1e14_per_cm2": {"Be": 3.63, "Sn": 3.63}, "method": "Learned potentials made this structure. NEP89 quenched the two films, and PET-MAD relaxed them, and then, with every mass set to 25 u, melted the middle of the stack at 5000 K, held it at 3200 K for 4.5 ps, cooled it to 1400 K in 9 ps and then to 100 K, and relaxed it. r²SCAN at 500 eV (PAW, Γ point, dipole correction) then relaxed it for up to 12 steps, towards 0.12 eV/Å. Atoms tagged 0 stayed where the potentials put them, and those tagged 2 moved as one body. The undoped stacks' and crystalline oxides' values were calculated beforehand in the DFT code, with the same PAW files. A threshold shift is the vacuum step of a blank, which is the same stack with a layer of HfO₂, less this stack's.", "check_against_measurements": "This method missed its check: for six elements, differences between mean shifts were 0.32 V off, where 0.25 was allowed and predicting no change gives 0.44. That supports a large change's direction, and not its size. The other quantities are unchecked. No measured shift was compared for Be. No measured shift was compared for Sn.", "limits": "There is no silicon channel, gate metal or fixed charge, and the layer was put at the interface by hand. The potentials have no explicit long-range electrostatics. PET-MAD's energies favour large dipoles more than r²SCAN's do, so it probably exaggerates differences between layers. The slab's free faces can set its gap. The melt's height is fixed by an assumed volume for each oxide, which the added thickness mostly repeats.", "note": "This is one small glass. Its step scatters from glass to glass by 0.6 to 1.2 V, depending on the layer, so only the mean of many is a prediction. A state's shares are as the DFT code divides it among the atoms, and another division would give other shares.", "zero_of_the_shifts": "The blank only adds HfO₂ to HfO₂, which should shift nothing, yet its vacuum step lies 0.26 ± 0.05 V from that of the stack with no layer, for an unknown cause. So the zero of these shifts is unsure by about that much, and those from the blank were mostly more negative than the measured ones.", "threshold_shift_of_all_cells_V": {"mean": -0.002, "standard_error": 0.074, "cells": 120, "mean_from_the_stack_with_no_layer": 0.257}, "r2SCAN": {"vacuum_step_hafnia_less_silica_eV": -2.209, "slab_gap_eV": 3.269, "highest_filled_state_shares": {"O": 0.93, "Si": 0.01, "Hf": 0.03, "Sn": 0.01, "Be": 0.02}, "lowest_empty_state_shares": {"O": 0.57, "Si": 0.01, "Hf": 0.12, "Sn": 0.27, "Be": 0.02}, "threshold_shift_V": 0.857, "largest_force_left_eV_per_angstrom": 0.344, "dopants": {"Be": {"effective_coordination_number": 3.27, "oxygen_bond_angstrom": 1.574, "share_of_its_oxygens_on_Si": 0.54, "share_of_its_oxygens_on_Hf": 0.54}, "Sn": {"effective_coordination_number": 4.82, "oxygen_bond_angstrom": 2.0, "share_of_its_oxygens_on_Si": 0.32, "share_of_its_oxygens_on_Hf": 0.63}}, "Si_O_Si_bridges": 41, "oxygens_on_one_Si": 14, "O_O_bonds": 0}, "structure_from_the_learned_potentials": {"cell_angstrom": [10.5, 10.5, 28.0], "elements": "O O O O Si O O Si O Si O Si O O O O O Si Si O O Si Si Si O Si O O O Si O O O Si Si O O O Si O Si O O Si O Si O O Si O O O O O Si O O O O O O Si O Si Si O O O Si O O Si O O Hf O O O O O Hf O Hf Hf O O O Hf Hf O Hf Hf O O Hf Hf O O O O O O O O O Hf O O Hf Hf O O O O O O O Hf O O O Hf Hf Hf O Hf Hf O O O Hf O O O Hf O O O Hf O Hf O Hf O Sn O O O O O O O Sn Be O Be O Be Sn Be O O O Sn", "tags": "11101010110011101010101001111111010100000111000000000001100111001111000111221212221211212222211111112212122121221211212111211122221221122111212211111111111111111111", "positions_angstrom": [[10.424, 5.65, 11.484], [7.762, 8.089, 9.803], [9.315, 8.539, 17.126], [5.884, 2.443, 5.492], [1.163, 10.383, 14.05], [0.564, 1.267, 5.407], [6.11, 2.801, 13.189], [8.22, 1.629, 8.292], [8.916, 5.98, 9.178], [4.086, 5.104, 10.38], [4.979, 0.571, 7.257], [3.121, 4.092, 7.675], [9.717, 2.997, 11.941], [0.697, 9.026, 10.008], [1.404, 7.858, 12.364], [8.508, 2.124, 5.252], [9.405, 8.756, 11.814], [9.2, 8.319, 5.869], [1.51, 8.018, 9.014], [8.0, 7.351, 5.263], [5.584, 1.083, 9.778], [5.835, 0.018, 8.51], [7.895, 8.253, 11.433], [1.862, 1.843, 8.769], [3.276, 1.653, 5.623], [4.457, 7.707, 9.08], [8.561, 2.034, 9.815], [3.233, 4.934, 9.018], [10.393, 3.998, 9.561], [10.31, 5.58, 9.873], [9.219, 0.554, 16.822], [0.971, 6.501, 9.238], [7.012, 6.582, 7.54], [7.576, 6.019, 13.694], [3.934, 6.487, 6.162], [3.014, 8.204, 9.595], [9.583, 1.3, 7.489], [5.411, 6.386, 5.467], [4.66, 1.943, 6.442], [0.157, 7.94, 5.22], [6.974, 6.236, 5.939], [0.973, 10.397, 12.423], [3.163, 1.906, 9.678], [9.981, 2.651, 10.339], [1.915, 0.639, 7.678], [9.534, 1.0, 5.885], [1.792, 3.168, 7.807], [2.84, 7.321, 5.302], [8.152, 7.243, 8.5], [7.395, 0.229, 8.104], [2.162, 9.77, 5.416], [4.149, 7.168, 7.603], [7.429, 4.682, 5.62], [3.195, 5.057, 6.387], [1.643, 8.293, 5.8], [4.14, 1.675, 12.033], [4.962, 6.488, 10.067], [9.048, 9.944, 5.618], [7.467, 2.858, 7.534], [8.251, 4.599, 13.105], [4.947, 3.698, 10.513], [4.913, 1.766, 13.449], [4.41, 3.12, 7.531], [1.981, 0.748, 6.032], [4.522, 2.104, 10.496], [0.659, 1.651, 9.857], [5.422, 9.011, 8.902], [0.532, 1.275, 14.814], [7.337, 3.072, 5.926], [9.196, 7.953, 7.472], [1.437, 8.235, 7.396], [0.5, 8.999, 11.641], [3.886, 0.687, 18.111], [0.585, 8.667, 19.116], [2.35, 0.571, 22.352], [0.598, 6.969, 22.776], [8.268, 0.65, 13.0], [2.353, 9.817, 20.768], [5.846, 0.736, 16.626], [5.851, 9.825, 20.764], [9.349, 0.572, 22.35], [5.85, 7.298, 20.965], [9.261, 4.504, 18.699], [5.85, 0.574, 22.349], [7.524, 5.784, 18.939], [6.065, 3.244, 16.982], [5.85, 2.048, 20.959], [4.225, 2.343, 16.762], [7.601, 8.411, 21.248], [7.601, 4.529, 22.721], [5.85, 5.824, 22.353], [0.602, 3.157, 21.25], [4.101, 4.528, 22.725], [0.58, 3.6, 19.144], [8.926, 10.466, 14.84], [7.647, 1.987, 17.192], [7.4, 9.251, 14.568], [1.814, 6.102, 18.164], [2.604, 10.013, 14.62], [8.12, 1.986, 15.155], [0.6, 4.527, 22.722], [9.351, 7.293, 20.956], [7.539, 0.597, 18.701], [7.603, 6.971, 22.775], [7.67, 8.551, 19.138], [7.601, 3.161, 21.248], [2.35, 7.29, 20.962], [0.737, 6.862, 15.379], [4.099, 8.409, 21.252], [5.871, 4.62, 18.478], [7.601, 9.779, 22.723], [0.599, 9.776, 22.719], [7.557, 3.296, 18.996], [2.35, 2.04, 20.961], [9.559, 6.062, 17.556], [4.136, 8.797, 19.144], [4.098, 6.97, 22.78], [7.735, 7.223, 17.528], [9.351, 2.043, 20.961], [6.301, 8.76, 17.112], [5.548, 0.254, 13.716], [2.383, 4.332, 18.541], [4.1, 3.16, 21.25], [1.788, 6.026, 12.948], [2.182, 2.798, 17.063], [0.637, 7.389, 17.198], [2.35, 5.82, 22.354], [5.85, 4.576, 20.766], [4.1, 1.72, 22.776], [4.102, 9.778, 22.725], [2.408, 9.851, 18.654], [7.599, 1.722, 22.774], [9.348, 9.82, 20.765], [4.191, 3.456, 19.126], [5.753, 9.999, 18.589], [9.351, 4.57, 20.764], [0.6, 1.718, 22.78], [0.731, 0.607, 18.335], [9.355, 9.898, 18.602], [3.107, 5.852, 14.379], [9.35, 5.823, 22.348], [6.004, 6.143, 17.046], [0.601, 8.406, 21.247], [2.352, 4.569, 20.769], [8.046, 2.619, 13.228], [4.26, 8.155, 15.402], [0.214, 4.993, 13.794], [10.493, 9.363, 14.551], [2.154, 8.822, 16.949], [4.101, 2.143, 14.816], [3.995, 4.619, 16.999], [9.434, 3.126, 17.177], [0.451, 1.851, 16.77], [6.94, 10.197, 12.971], [7.67, 6.912, 12.343], [9.829, 4.636, 12.536], [8.566, 6.409, 14.935], [2.851, 8.857, 15.563], [4.622, 6.032, 15.543], [10.095, 6.049, 14.784], [6.77, 9.301, 11.814], [3.05, 5.288, 11.595], [6.066, 5.856, 14.207], [5.645, 9.586, 15.379]]}, "structure_after_r2SCAN": {"cell_angstrom": [10.5, 10.5, 28.0], "elements": "O O O O Si O O Si O Si O Si O O O O O Si Si O O Si Si Si O Si O O O Si O O O Si Si O O O Si O Si O O Si O Si O O Si O O O O O Si O O O O O O Si O Si Si O O O Si O O Si O O Hf O O O O O Hf O Hf Hf O O O Hf Hf O Hf Hf O O Hf Hf O O O O O O O O O Hf O O Hf Hf O O O O O O O Hf O O O Hf Hf Hf O Hf Hf O O O Hf O O O Hf O O O Hf O Hf O Hf O Sn O O O O O O O Sn Be O Be O Be Sn Be O O O Sn", "tags": "11101010110011101010101001111111010100000111000000000001100111001111000111221212221211212222211111112212122121221211212111211122221221122111212211111111111111111111", "positions_angstrom": [[10.528, 5.662, 11.488], [7.873, 8.234, 9.722], [9.781, 8.472, 16.686], [5.884, 2.443, 5.492], [1.614, 10.563, 13.687], [0.564, 1.267, 5.407], [6.144, 2.972, 12.88], [8.22, 1.629, 8.292], [8.888, 6.02, 9.276], [4.036, 5.15, 10.394], [4.979, 0.571, 7.257], [3.121, 4.092, 7.675], [9.855, 3.044, 11.857], [0.615, 9.081, 9.852], [1.44, 7.935, 12.128], [8.508, 2.124, 5.252], [9.45, 9.025, 11.827], [9.2, 8.319, 5.869], [1.501, 8.035, 8.981], [8.0, 7.351, 5.263], [5.628, 1.11, 9.784], [5.835, 0.018, 8.51], [7.993, 8.389, 11.331], [1.862, 1.843, 8.769], [3.276, 1.653, 5.623], [4.432, 7.727, 9.075], [8.574, 2.096, 9.799], [3.187, 4.94, 9.029], [10.408, 4.05, 9.49], [10.327, 5.615, 9.878], [9.635, 0.545, 16.231], [0.964, 6.529, 9.219], [7.012, 6.582, 7.54], [7.652, 6.064, 13.438], [3.934, 6.487, 6.162], [2.992, 8.247, 9.581], [9.583, 1.3, 7.489], [5.411, 6.386, 5.467], [4.66, 1.943, 6.442], [0.157, 7.94, 5.22], [6.974, 6.236, 5.939], [1.124, 10.528, 12.121], [3.182, 1.88, 9.629], [10.02, 2.701, 10.26], [1.915, 0.639, 7.678], [9.534, 1.0, 5.885], [1.792, 3.168, 7.807], [2.84, 7.321, 5.302], [8.152, 7.243, 8.5], [7.395, 0.229, 8.104], [2.162, 9.77, 5.416], [4.149, 7.168, 7.603], [7.429, 4.682, 5.62], [3.195, 5.057, 6.387], [1.643, 8.293, 5.8], [4.113, 1.714, 11.934], [4.934, 6.518, 10.064], [9.048, 9.944, 5.618], [7.467, 2.858, 7.534], [8.36, 4.692, 12.878], [4.922, 3.746, 10.459], [5.017, 1.882, 13.244], [4.41, 3.12, 7.531], [1.981, 0.748, 6.032], [4.53, 2.16, 10.414], [0.663, 1.664, 9.835], [5.417, 9.02, 8.911], [1.129, 1.531, 14.322], [7.337, 3.072, 5.926], [9.196, 7.953, 7.472], [1.437, 8.235, 7.396], [0.562, 9.108, 11.476], [4.32, 0.651, 17.716], [1.083, 8.63, 18.56], [2.837, 0.574, 21.801], [1.085, 6.973, 22.225], [8.264, 0.834, 12.396], [2.841, 9.821, 20.217], [6.28, 0.745, 16.221], [6.338, 9.828, 20.213], [9.836, 0.576, 21.799], [6.338, 7.301, 20.414], [9.755, 4.528, 18.104], [6.337, 0.578, 21.798], [8.072, 5.799, 18.293], [6.514, 3.272, 16.51], [6.337, 2.051, 20.408], [4.661, 2.331, 16.535], [8.088, 8.415, 20.697], [8.088, 4.533, 22.17], [6.337, 5.828, 21.802], [1.089, 3.161, 20.699], [4.589, 4.532, 22.174], [1.03, 3.608, 18.629], [9.311, 10.584, 14.123], [8.096, 1.986, 16.721], [7.973, 9.261, 14.377], [2.13, 6.091, 17.563], [3.084, 10.109, 14.066], [8.466, 2.001, 14.664], [1.087, 4.531, 22.17], [9.838, 7.296, 20.404], [8.033, 0.606, 18.212], [8.091, 6.975, 22.224], [8.094, 8.576, 18.601], [8.088, 3.165, 20.696], [2.837, 7.294, 20.411], [0.735, 7.07, 14.693], [4.586, 8.413, 20.701], [6.33, 4.663, 17.967], [8.088, 9.783, 22.172], [1.086, 9.78, 22.168], [8.067, 3.325, 18.476], [2.838, 2.044, 20.41], [10.041, 5.91, 16.684], [4.611, 8.728, 18.602], [4.585, 6.974, 22.229], [8.16, 7.193, 16.838], [9.839, 2.047, 20.41], [6.735, 8.738, 16.603], [5.829, 0.443, 13.381], [2.816, 4.385, 18.053], [4.587, 3.164, 20.699], [1.71, 6.159, 12.973], [2.613, 2.806, 16.695], [1.076, 7.454, 16.556], [2.837, 5.824, 21.803], [6.337, 4.579, 20.215], [4.587, 1.724, 22.225], [4.589, 9.782, 22.174], [2.878, 9.768, 18.108], [8.086, 1.725, 22.223], [9.835, 9.824, 20.214], [4.669, 3.391, 18.593], [6.27, 9.936, 18.096], [9.838, 4.574, 20.213], [1.087, 1.722, 22.228], [1.186, 0.549, 17.776], [9.799, 9.894, 18.047], [3.122, 6.185, 14.408], [9.837, 5.827, 21.796], [6.308, 6.232, 16.639], [1.088, 8.41, 20.696], [2.84, 4.573, 20.218], [8.063, 2.748, 12.869], [4.756, 8.268, 14.845], [0.26, 4.861, 13.826], [10.994, 9.609, 14.377], [2.65, 8.792, 16.345], [4.294, 2.195, 14.626], [4.414, 4.694, 16.638], [9.894, 3.092, 16.665], [0.907, 1.846, 16.276], [6.915, 10.608, 12.253], [7.858, 7.029, 12.179], [9.975, 4.607, 12.506], [8.524, 6.425, 14.787], [3.342, 8.913, 14.95], [4.851, 6.16, 15.222], [10.124, 5.932, 14.819], [6.743, 9.302, 11.664], [3.06, 5.358, 11.653], [6.114, 5.812, 13.78], [6.149, 9.653, 14.903]]}, "run_times": ["melt and quench of 2 cells with the learned potential PET-MAD, 64 runs (164 atoms): 2,167 to 7,486 s each on 4 vCPUs (AMD EPYC, Intel Xeon).", "r²SCAN relaxation, 128 runs (164 atoms): 135 to 988 s each on 16 vCPUs (AMD EPYC, Intel Xeon).", "HSE06 single point, 4 runs (164 atoms): 730 to 1,393 s each on 16 vCPUs (AMD EPYC, Intel Xeon)."]}